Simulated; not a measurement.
{"formula": "NdNiP", "space_group": "P6_3/mmc", "property": "optical response and colour of a metal", "method": {"name": "r²SCAN", "program": "our DFT code", "known_error": "In our tests on 21 metals, its reflectance near 633 nm missed the measured one by 4 percentage points in the median, but by 19 to 28 in copper, TiN and AuAl₂, and in an earlier test by 38 in VN."}, "notes": ["The spectrum is that of independent particles, without local fields or spin–orbit coupling. The free electrons' damping isn't calculated, but taken as 0.1 eV. The transitions between bands are smeared by 0.1 eV, and their lifetimes, which would smooth peaks and dips, are left out.", "A reflectance is a flat surface's at normal incidence, and the colour is that of its mirror reflection in daylight. They and ε are means over polarisations. The film is free-standing and has that mean ε, and the sunlight is AM1.5G. The sphere is far smaller than the wavelength, and a value for a range is a mean over photon energy. The dip is the lowest clear local minimum from 390 to 750 nm, and its place is only rough.", "The 4f electrons of Nd are held in the core, so every transition from or to them is missing.", "The lowest plasmon is taken as the first energy at which ε₁ rises through zero with an ε₂ under 2, or under 5 if that zero is sharp. The strongest peak of energy loss can lie far higher. Over 8 eV ε₁ often grazes zero, so the plasmon can be many eV wide, and another zero could have counted. Its energy hasn't been tested against measurement.", "The remaining notes are on the crystal's structure and ground state.", "Nd is calculated as trivalent, with its 4f electrons held in the core, so their moment and levels are left out. Its PAW file is pslibrary's, regenerated with an added f projector that was set by agreement with VASP."], "values": {"unscreened_plasma_energy_of_free_electrons_eV": 3.14, "least_unscreened_plasma_energy_over_polarisations_eV": 2.06, "polarisation_of_plasmon_and_onset": "across c", "lowest_plasmon_eV": 16.08, "interband_onset_eV": null, "reflectance_percent": {"450 nm": 29, "550 nm": 34, "633 nm": 40, "650 nm": 43}, "permittivity_at_633_nm": {"ε1": 1.3, "ε2": 11}, "dip_in_reflectance": {"wavelength_nm": 450, "reflectance_percent": 29}, "interband_ε2": {"0.5 eV": 20, "0.75 eV": 22, "1 eV": 20, "1.25 eV": 21, "1.5 eV": 15, "2 eV": 10, "3 eV": 7.2, "5 eV": 8.5}, "colour_CIELAB": {"L*": 66, "a*": 2, "b*": 7, "C*": 7}, "sunlight_absorbed_by_an_opaque_piece_percent": 54, "daylight_through_a_10_nm_film_percent": 44, "width_of_hyperbolic_range_eV": 0.0, "absorption_of_a_small_sphere_in_water_um2_per_um3": {"400 to 700 nm": 19, "700 to 1350 nm": 7.4}, "mean_interband_ε2_from_800_to_2500_nm": 20}, "structure": {"cell": {"a": 3.947, "c": 16.257}, "sites": [["Nd", "2a", 0, 0, 0], ["Nd", "2b", 0, 0, 0.25], ["Ni", "4f", "1/3", "2/3", 0.1246], ["P", "4f", "1/3", "2/3", 0.6251]], "relaxed_in": "r²SCAN", "starting_structure": "a calculated one from the Materials Project"}, "ground_state": {"method": "r²SCAN", "program": "our DFT code", "energy_above_hull_meV_per_atom": 10, "magnetic_order_without_4f_moments": "none"}, "notes_on_the_results": {"notes": ["The free electrons' plasma energy is 3.14 eV (3.6 across c and 2.1 along c). The plasmon is given for light polarised across c, where the crystal conducts best. That polarisation's ε₁ first rises through zero at 1.06 eV, but with an ε₂ of 22 that is too damped to count as a plasmon. The lowest zero that is sharp, or has little loss, is the plasmon at 16.08 eV.", "Up to 8 eV, the mean ε₂ of the transitions between bands has a local peak of 10 at 4.1 eV. For light polarised across c, the ε₂ of the transitions between bands is already over 1 at 0.3 eV, the lowest energy that is looked at, so no onset is given. A clear window, in which it stays under 1 just above the plasmon, is looked for only where the plasmon lies under 5 eV.", "At 633 nm, by axis, ε is −0.19 + 6.2i across c and 4.3 + 21i along c. Depending on the polarisation, it reflects 35% across c and 51% along c, a contrast of 16 points.", "Between 0.5 and 5 eV, a small sphere of it in water absorbs with its most prominent peak at 1.87 eV, where its cross-section for each volume is 21 μm² per μm³ and ε is −1.7 + 6.5i for the polarisation that absorbs most. By 5 eV that cross-section has risen further, to 44. The sphere's plasmon needs ε₁ near −3.5 and a small ε₂.", "From 1.19 eV to 1.97 eV, ε₁ is negative for one polarisation and positive for another, and that is the widest of several such stretches. But to count as hyperbolic it has to be larger in size than ε₂ in both, and no such range is 0.05 eV wide. Within that stretch it comes nearest at 1.64 eV, where ε is −7.2 + 11i across c and 14 + 14i along c.", "The remaining notes are on the crystal's structure and ground state.", "The crystal lies 10 meV per atom above another structure of this formula, in space group P6_3/mmc too but with its atoms arranged differently."]}, "run_times": {"this_property": ["Our DFT code, r²SCAN single point with independent-particle optics (12 atoms, 363 k-points, 105 empty bands): 34 min on 4 vCPUs (AMD EPYC)."]}}